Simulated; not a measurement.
{"formula": "RuIr3O8", "space_group": "Immm", "property": "core-level shift in X-ray photoemission", "of": {"line": "Ru 3d", "reference": "ruthenium, in space group 194"}, "method": {"name": "r²SCAN without spin–orbit coupling, with a core electron lifted to the Fermi level on one atom in a supercell of 48 atoms, and the valence electrons relaxed (ΔSCF). Our own script subtracts the reference crystal's result", "program": "VASP 6.6.1", "known_error": "Our only tests on magnets were ten lines of Fe, Co, Ni, NiO, Co₃Sn₂S₂, CuBi₂O₄ and VN (to which r²SCAN gives moments), of which divalent Cu's lay 1.5 eV below the measured one, and the others from 0.7 below to 0.4 above, while in ionic oxides without moments most lines were about 1 eV too high."}, "notes": ["A positive shift is a higher binding energy than the reference's. The initial-state part is from the level's depth in the ground state, and the screening part is positive where the hole is screened less well than in the reference. Satellites, vibrations and surfaces are left out.", "The level's depth is from the crystal's own cell, and the screening part from two runs of the supercell with the same settings, with the hole and without. There the hole's atom is a species of its own, and the others may have softer PAW files.", "The reference was calculated at its measured structure.", "The remaining notes are on the crystal's structure and ground state.", "Without a U, r²SCAN can turn an insulating oxide or halide with moments into a metal.", "The magnetic orders were compared without spin–orbit coupling, which is strong on Ru, and can change which is lowest.", "r²SCAN can give a metal moments that are too large, or that the real one lacks, and can choose the wrong order."], "caution": "Some of these results are doubtful; see the notes after them.", "values": {"binding_energy_shift_eV": null, "counted_from": "the Fermi level", "reference_counted_from": "the Fermi level"}, "structure": {"cell": {"a": 6.301, "b": 6.342, "c": 6.346}, "sites": [["Ru", "2a", 0, 0, 0], ["Ir", "2b", 0, 0.5, 0.5], ["Ir", "4f", 0.2509, 0.5, 0], ["O", "4i", 0, 0, 0.3077], ["O", "4j", 0.5, 0, 0.3081], ["O", "8n", 0.2493, 0.1918, 0]], "relaxed_in": "r²SCAN", "starting_structure": "an ordered model of a disordered alloy, made by putting other elements into a structure from the Materials Project or the Crystallography Open Database and relaxing it with the learned potential PET-OMat"}, "ground_state": {"method": "r²SCAN", "program": "our DFT code", "energy_above_hull_meV_per_atom": 0, "magnetic_order": "ferromagnetic"}, "notes_on_the_results": {"notes": ["Without any hole, VASP's electrons ended with other moments, and so not in the crystal's own state. These numbers are that other state's, and aren't counted as this crystal's values.", "These are the figures that aren't counted. Ru: 280.62 eV, which is 0.62 higher than in ruthenium: +0.65 from the level's depth in the ground state, and −0.03 from the screening of the hole.", "The spins were started in the crystal's ferromagnetic order. The reference, ruthenium, is calculated with no moments allowed, so any shift includes what the moments themselves do. The calculated moment on Ru, if it is real, would split the line into a multiplet. That is left out, since the level is averaged over both spins, so a spectrum's tallest peak may lie elsewhere. The hole changes its atom's valence moment from 0.4 to 0.1 μB. A real line then has satellites, and this is the energy of its best screened part."]}, "run_times": {"this_property": ["VASP, r²SCAN ground state with its core levels, 2 runs: 35 s (2 atoms, 9,216 k-points) and 8.1 min (12 atoms, 9×9×9 k-mesh, spin-polarised) on 16 vCPUs.", "VASP, r²SCAN ΔSCF core-level binding energy from a ground state and a core-hole run, 2 runs (4×4×4 k-mesh): 7.2 min (36 atoms) and 31 min (48 atoms, spin-polarised) on 16 vCPUs (AMD EPYC).", "Together these used 12 vCPU-hours.", "Its runs, timed or not, include those on its reference."]}}